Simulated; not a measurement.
{"formula": "Ba2PtAg3Sn4", "space_group": "P-4m2", "property": "relaxed structure and formation energy", "method": {"name": "r²SCAN", "program": "dft", "known_error": "On alloys and other crystals with few anions or none in our tests, it missed measured formation enthalpies by 0.05 eV per atom and volumes by 1.5% on average. Its competing phases and elements may have used any of our builds. Put on one zero, their energies agreed within 0.13 meV per atom in nine of ten, but about one magnetic run in fifty ended in another state."}, "notes": ["A learned potential took the relaxation's first steps, and DFT finished it. No distortion of lower symmetry was looked for, except any that an order of spins or orbitals brings, so the crystal may be unstable against one.", "The values with spin–orbit coupling rest on a further run, with no atom moved. All the others leave it out.", "The hull is built from a list of measured and predicted phases of these elements, in the same method. Most of those were relaxed by a learned potential and then loosely by DFT, which in a few left the potential's cell as it was.", "In our tests the cohesive energies of 22 transition metals missed by 0.4 eV per atom on average, and a compound carries its elements' errors in proportion.", "The states at the Fermi level are averaged over about 0.1 eV.", "A label such as Ag1 counts that element's sites, in the structure's order.", "The formation energy is relative to bcc Ba, fcc Pt, fcc Ag and grey Sn.", "Our list of phases has no other structure of this formula, so none was compared.", "r²SCAN puts grey tin, the reference for Sn, about 0.1 eV per atom too far below white tin, the metal (against the real difference in Mehl et al., arXiv:2010.07168). So a metal's formation energy can be about 0.1 eV too high for each Sn atom, as our fit to measured intermetallics also finds, with a wide scatter. That changes its energy above the hull only where elemental Sn is a competing phase."], "values": {"formation_energy_eV_per_atom": -0.497, "energy_above_hull_meV_per_atom": 55, "cohesive_energy_eV_per_atom": 3.64, "band_gap_eV": 0.0, "states_at_fermi_level_per_eV_per_atom": 0.49, "unenhanced_sommerfeld_coefficient_mJ_per_K2_per_mol_of_atoms": 1.14, "density_g_per_cm3": 8.02, "volume_Å3_per_atom": 26.25, "magnetic_order": "none", "formation_energy_with_spin_orbit_eV_per_atom": -0.491, "band_gap_with_spin_orbit_eV": 0.0, "states_at_fermi_level_with_spin_orbit_per_eV_per_atom": 0.49, "dimensions_of_bonding": 3, "is_polar": false, "nearest_neighbours_Å": {"Ag–Sn": 2.74, "Pt–Sn": 2.74, "Ba–Pt": 3.65}, "neighbours": {"Ba": "2 Pt at 3.65 Å, 6 Ag (2 at 3.65 and 4 at 3.67 Å) and 8 Sn (4 at 3.70 and 4 at 3.78 Å) [1 more Sn at 4.04 Å]", "Pt": "4 Sn at 2.74 Å, 4 Ag at 3.41 Å and 4 Ba at 3.65 Å", "Ag1": "4 Sn at 2.74 Å, 4 Pt at 3.41 Å and 4 Ba at 3.65 Å", "Ag2": "5 Sn (1 at 2.80 and 4 at 2.87 Å) and 4 Ba at 3.67 Å", "Sn1 and Sn2": "4 Ag at 2.87 Å, 4 Sn at 3.41 Å and 4 Ba at 3.78 Å [distorted cuboctahedron]", "Sn3": "2 Pt at 2.74 Å, 3 Ag (2 at 2.74 and 1 at 2.80 Å) and 4 Ba at 3.70 Å [1 more Ba at 4.04 Å]"}, "lowest_mixture_of_other_formulas": [{"formula": "BaAg2Sn2", "space_group": "I4/mmm", "share_of_atoms": 0.5, "formation_energy_eV_per_atom": -0.432, "structure_is_from": "the Materials Project"}, {"formula": "BaPtAgSn2", "space_group": "P4/nmm", "share_of_atoms": 0.5, "formation_energy_eV_per_atom": -0.674, "structure_is_by_analogy": true}], "energy_above_that_mixture_meV_per_atom": 55}, "structure": {"cell": {"a": 4.817, "c": 11.312}, "sites": [["Ba", "2g", 0, 0.5, 0.242], ["Pt", "1a", 0, 0, 0], ["Ag", "1b", 0.5, 0.5, 0], ["Ag", "2g", 0, 0.5, 0.6376], ["Sn", "1c", 0.5, 0.5, 0.5], ["Sn", "1d", 0, 0, 0.5], ["Sn", "2g", 0, 0.5, 0.8851]], "relaxed_in": "r²SCAN", "before_relaxation": {"source": "a calculated one from the Alexandria database", "space_group": "P-4m2", "cell": {"a": 4.864, "c": 11.363}, "sites": [["Ba", "2g", 0, 0.5, 0.2406], ["Pt", "1a", 0, 0, 0], ["Ag", "1b", 0.5, 0.5, 0], ["Ag", "2g", 0, 0.5, 0.6378], ["Sn", "1c", 0.5, 0.5, 0.5], ["Sn", "1d", 0, 0, 0.5], ["Sn", "2g", 0, 0.5, 0.8854]]}}, "notes_on_the_results": {"notes": ["No lower state came from starting with parallel spins."]}, "run_times": {"relaxation_and_ground_state": ["The learned potential PET-MAD, first guess at the structure, which DFT may not use (10 atoms): 17 s on 4 vCPUs (AMD EPYC).", "r²SCAN single point, 5 runs (10 atoms): from 11 s (32 k-points, spin-polarised) to 31 s (300 k-points) on 4 vCPUs (AMD EPYC), summing to 1.7 min.", "r²SCAN relaxation, 2 runs (10 atoms, 5 steps): 11 s (144 k-points) and 17 s (300 k-points) on 16 vCPUs (AMD EPYC).", "r²SCAN single point with band energies (10 atoms, 192 k-points, bands at 104 k-points): 17 s on 16 vCPUs (AMD EPYC).", "r²SCAN single point with density of states (10 atoms, 72 k-points, 576-point k-mesh for the density of states): 25 s on 4 vCPUs (AMD EPYC).", "r²SCAN+SOC single point with density of states (10 atoms, 72 k-points, 576-point k-mesh for the density of states): 37 s on 16 vCPUs (AMD EPYC).", "Together these used 31 vCPU-minutes."]}}